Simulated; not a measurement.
{"formula": "NaSmP2S6", "space_group": "P2_1/c", "property": "the band gap in LAK, TASK, mTASK or HLE17, semilocal stand-ins for a hybrid", "method": {"name": "a meta-GGA made for gaps, starting from the crystal as relaxed in r²SCAN", "program": "VASP 6.6.1", "settings": {"functional": "LAK"}, "run_in": "LAK", "in_general": "Each meta-GGA is self-consistent on the ground state's structure and magnetic order, without spin–orbit coupling. Against measured gaps, our mean signed errors for s–p semiconductors and for insulators over 4.5 eV were: TASK +0.1 and −0.5 eV, mTASK +0.4 and +0.5, LAK −0.2 and −2.4, HLE17 −0.3 and −1.7, and r²SCAN −0.6 and −2.5. All were low for oxides with empty d shells, and TASK averaged −0.7 in oxides and fluorides. VASP gives the levels, and our own scripts find the band edges. Any check in GPAW calls Libxc through a wrapper of our own for LAK and HLE17, and makes some of its PAW files afresh.", "caveats": ["Our PAW files hold the 4f electrons of Sm in the core, as those of a trivalent ion, so its 4f moments and levels are left out unless a method treats that shell by name."]}, "values": {"band_gap_in_LAK_in_eV": 3.35, "excess_of_the_least_direct_gap_over_the_band_gap_in_LAK_in_eV": 0.09}, "structure": {"cell": {"a": 11.722, "b": 7.356, "c": 11.123, "beta": 111.6}, "sites": [["Na", "4e", 0.1425, 0.1114, 0.3764], ["Sm", "4e", 0.3473, 0.611, 0.5898], ["P", "4e", 0.1926, 0.6147, 0.2456], ["P", "4e", 0.3243, 0.1031, 0.7484], ["S", "4e", 0.0869, 0.5056, 0.3316], ["S", "4e", 0.1215, 0.6991, 0.0607], ["S", "4e", 0.2189, 0.2037, 0.131], ["S", "4e", 0.3049, 0.6863, 0.8523], ["S", "4e", 0.4065, 0.1866, 0.9348], ["S", "4e", 0.4492, 0.5207, 0.1868]], "relaxed_in": "r²SCAN", "starting_structure": "a measured one from the Crystallography Open Database"}, "notes_on_the_results": {"notes": ["Band gap in LAK, by VASP, on the structure that r²SCAN gave: 3.35 eV, indirect, from a point near k = (0.29, 0.3, −0.36) to a point near k = (0.04, 0, −0.4). At their nearest, the two edges' k-points lie 0.30 Å⁻¹ apart. The least direct gap is 3.45 eV, at Γ. Here k is in the reciprocal axes of the conventional cell.", "Band gap in r²SCAN itself, by our DFT code in the ground state: 3.15 eV, indirect, from a point near k = (0.3, 0.3, −0.36) to a point near k = (0.04, 0, −0.4)."]}, "run_times": {"this_calculation": ["VASP, LAK ground state and band-edge search (40 atoms, 12 k-points): 1.7 h on 16 vCPUs (Intel Xeon)."]}}